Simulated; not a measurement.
{"series": "(CH3)2NNH2* → CH3N(CH3)NH* + H*, on the clean faces of conductors", "what_changes": "the face", "about": "These values are gathered from the members' own records, and the series may have further members that aren't given here. A pair of members is compared in the methods that have both. The methods disagree on it if two put it in opposite orders, each by more than any stated margin, and it's otherwise too close to tell if one is within that margin. Signs are counted likewise. A percentage is null where the mean size is within the margin. Agreement between methods doesn't show that they're right.", "quantities": [{"quantity": "the reaction's energy, in eV", "methods_and_checks": ["Plane-wave PAW DFT. rev-vdW-DF2 made the structures and vibrations, from starts that learned potentials proposed, and r²SCAN+rVV10, optB88-vdW and RPBE are single points on those structures. optB88-vdW is close kin to rev-vdW-DF2, so their agreement shows little, and RPBE has no dispersion, so it binds large fragments too weakly. A star marks what is adsorbed. Each fragment is alone in its cell on a clean face, where a film that grows is crowded and rough. Energies are electronic, with no zero-point energy unless they say so. Against 9 binding energies of H, O and small molecules on Ru, Rh and Ir, derived from measurements, the mean absolute error was 0.33 eV (29% of the mean size) in rev-vdW-DF2, 0.49 (43%) in r²SCAN+rVV10, 0.33 (29%) in optB88-vdW and 0.29 (25%) in RPBE. In rev-vdW-DF2, all of them were too strong. RPBE's error is mostly that of NH₃ and two alkanes, which it binds too weakly or not at all. In rev-vdW-DF2, 7 differences between them of over 0.2 eV (0.61 on average) were 25% off, and 100% had the right sign. So rev-vdW-DF2 missed our pass mark (0.2 eV and 25%, with differences under 50% off and 85% right in sign). Trends between faces are barely tested. No measured case had a halogen, a precursor or a large ligand, or was on Mo or a compound."], "members": [{"member": "HfN(100)", "rev-vdW-DF2": -0.84, "r²SCAN+rVV10": -1.16, "optB88-vdW": -1.01, "RPBE": -1.01}, {"member": "Pt(111)", "rev-vdW-DF2": -0.01, "r²SCAN+rVV10": -0.28, "optB88-vdW": 0.12, "RPBE": 0.44}, {"member": "TiN(100)", "rev-vdW-DF2": 0.29, "r²SCAN+rVV10": 0.08, "optB88-vdW": 0.17, "RPBE": 0.23}, {"member": "ε-TaN(10-11)", "rev-vdW-DF2": -1.43, "r²SCAN+rVV10": -1.53, "optB88-vdW": -1.44, "RPBE": -1.14}], "agreement": {"margin": 0.05, "all methods but RPBE": {"on_each_member's_sign": {"agree": 3, "disagree": 1}, "on_each_pair's_order": {"agree": 5, "disagree": 0, "too_close_to_tell": 1}}, "all methods": {"on_each_member's_sign": {"agree": 3, "disagree": 1}, "on_each_pair's_order": {"agree": 5, "disagree": 1}}, "r²SCAN+rVV10 against rev-vdW-DF2": {"on_each_member's_sign": {"agree": 3, "disagree": 0, "too_close_to_tell": 1}, "on_each_pair's_order": {"agree": 6, "disagree": 0}, "mean_difference": -0.225, "mean_absolute_difference_as_percent_of_the_mean_size": 35.0, "mean_absolute_difference_in_changes_between_members_as_percent_of_their_mean_size": 12.0}, "optB88-vdW against rev-vdW-DF2": {"on_each_member's_sign": {"agree": 3, "disagree": 0, "too_close_to_tell": 1}, "on_each_pair's_order": {"agree": 5, "disagree": 0, "too_close_to_tell": 1}, "mean_difference": -0.0425, "mean_absolute_difference_as_percent_of_the_mean_size": 16.7, "mean_absolute_difference_in_changes_between_members_as_percent_of_their_mean_size": 16.9}, "RPBE against rev-vdW-DF2": {"on_each_member's_sign": {"agree": 3, "disagree": 0, "too_close_to_tell": 1}, "on_each_pair's_order": {"agree": 5, "disagree": 1}, "mean_difference": 0.128, "mean_absolute_difference_as_percent_of_the_mean_size": 37.7, "mean_absolute_difference_in_changes_between_members_as_percent_of_their_mean_size": 36.9}}}, {"quantity": "the barrier, as the rise from the reactants to the highest of them, the top and the products, in eV", "methods_and_checks": ["Plane-wave PAW DFT. rev-vdW-DF2 made the structures and vibrations, from starts that learned potentials proposed, and r²SCAN+rVV10, optB88-vdW and RPBE are single points on those structures. optB88-vdW is close kin to rev-vdW-DF2, so their agreement shows little, and RPBE has no dispersion, so it binds large fragments too weakly. A star marks what is adsorbed. Each fragment is alone in its cell on a clean face, where a film that grows is crowded and rough. Energies are electronic, with no zero-point energy unless they say so. Against 15 barriers of small molecules on Ru, Rh, Ir and NiAl, derived from measurements (three are those of functionals that match molecular beams, one of them RPBE), the mean absolute error was 0.41 eV (46% of the mean size) in rev-vdW-DF2, 0.50 (55%) in r²SCAN+rVV10, 0.35 (39%) in optB88-vdW and 0.16 (18%) in RPBE. On average rev-vdW-DF2 put the 7 from the gas 0.56 eV (77%) too low, the 5 splittings on the surface 0.29 eV (31%) too low and the 3 recombinations 0.28 eV (22%) too high. In rev-vdW-DF2, 29 differences between them of over 0.2 eV (0.87 on average) were 58% off, and 86% had the right sign. So rev-vdW-DF2 missed our pass mark (0.2 eV and 25%, with differences under 50% off and 85% right in sign). RPBE met it. Trends between faces are barely tested. No measured case had a halogen, a precursor or a large ligand, or was on Mo or a silicide."], "members": [{"member": "HfN(100)", "rev-vdW-DF2": 0.62, "r²SCAN+rVV10": 0.58, "optB88-vdW": 0.65, "RPBE": 0.66}, {"member": "Pt(111)", "rev-vdW-DF2": 0.88, "r²SCAN+rVV10": 0.82, "optB88-vdW": 0.92, "RPBE": 1.17}, {"member": "TiN(100)", "rev-vdW-DF2": 0.7, "r²SCAN+rVV10": 0.67, "optB88-vdW": 0.72, "RPBE": 0.75}, {"member": "ε-TaN(10-11)", "rev-vdW-DF2": 0.42, "r²SCAN+rVV10": 0.43, "optB88-vdW": 0.44, "RPBE": 0.44}], "agreement": {"margin": 0.05, "all methods but RPBE": {"on_each_member's_sign": {"agree": 4, "disagree": 0}, "on_each_pair's_order": {"agree": 6, "disagree": 0}}, "all methods": {"on_each_member's_sign": {"agree": 4, "disagree": 0}, "on_each_pair's_order": {"agree": 6, "disagree": 0}}, "r²SCAN+rVV10 against rev-vdW-DF2": {"on_each_member's_sign": {"agree": 4, "disagree": 0}, "on_each_pair's_order": {"agree": 6, "disagree": 0}, "mean_difference": -0.03, "mean_absolute_difference_as_percent_of_the_mean_size": 5.3, "mean_absolute_difference_in_changes_between_members_as_percent_of_their_mean_size": 15.1}, "optB88-vdW against rev-vdW-DF2": {"on_each_member's_sign": {"agree": 4, "disagree": 0}, "on_each_pair's_order": {"agree": 6, "disagree": 0}, "mean_difference": 0.0275, "mean_absolute_difference_as_percent_of_the_mean_size": 4.2, "mean_absolute_difference_in_changes_between_members_as_percent_of_their_mean_size": 4.8}, "RPBE against rev-vdW-DF2": {"on_each_member's_sign": {"agree": 4, "disagree": 0}, "on_each_pair's_order": {"agree": 6, "disagree": 0}, "mean_difference": 0.1, "mean_absolute_difference_as_percent_of_the_mean_size": 15.3, "mean_absolute_difference_in_changes_between_members_as_percent_of_their_mean_size": 56.2}}}]}